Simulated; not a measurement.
{"formula": "Ca3SbBO3", "space_group": "P6_3/mmc", "property": "point defect", "of": {"defect": "B vacancy"}, "method": {"name": "HSE06 supercell at one k-point, with the atoms held where r²SCAN left them after a search in PBEsol, and corrected for its size", "program": "VASP 6.6.1, with our DFT code for the band gap and the permittivities, and pydefect 0.10.1 for the correction"}, "notes": ["Charges from +1 to −3 were calculated, in a supercell of 64 atoms whose images lie 10.3 Å apart. There, at one mean-value k-point, away from Γ, VASP relaxed 20 defect structures with PBEsol, and then, with r²SCAN, the best at each charge that the defect held. A relaxation stops, often at its first step in the second functional, once it is predicted to gain under 4 meV more in the first or 8 meV in the second, and that gain is counted. One that runs out of steps may have up to 50 meV left. The size correction (after Kumagai and Oba) uses a static permittivity of 10.0 to 13.8 by axis.", "At a charge of −1 or above, the vacancy's holes can bond the anions around it in many ways. So further starting structures brought those anions together, or moved one towards the empty site. The most promising new structures, if any, were also relaxed in r²SCAN, and count where it finds them clearly lower. A still lower one isn't ruled out.", "Only the nearest neighbours are listed, so longer bonds may be left out.", "The remaining notes are on the crystal's structure and ground state.", "The gap in r²SCAN is typically 20 to 30% too narrow, by our tests.", "With spin–orbit coupling a gap in r²SCAN is usually too narrow, so it needn't be nearer the real one than the gap without."], "caution": "Some of these results are doubtful; see the notes after them.", "values": {"host_band_gap_eV": 2.89, "stable_charges": null, "transition_levels": [{"charges": "+1/0", "above_valence_band_eV": null, "below_conduction_band_eV": null}, {"charges": "0/-1", "above_valence_band_eV": null, "below_conduction_band_eV": null}, {"charges": "-1/-2", "above_valence_band_eV": 0.86, "below_conduction_band_eV": 2.04}, {"charges": "-2/-3", "above_valence_band_eV": 0.97, "below_conduction_band_eV": 1.93}]}, "structure": {"cell": {"a": 5.132, "c": 12.781}, "sites": [["Ca", "2b", 0, 0, 0.25], ["Ca", "4f", "1/3", "2/3", 0.6135], ["Sb", "2a", 0, 0, 0], ["B", "2c", "1/3", "2/3", 0.25], ["O", "6h", 0.4879, 0.9758, 0.25]], "relaxed_in": "r²SCAN", "starting_structure": "a calculated one, made by putting other elements into a structure from the Materials Project or the Crystallography Open Database and relaxing it with the learned potential PET-OMat"}, "ground_state": {"method": "r²SCAN", "program": "our DFT code", "energy_above_hull_meV_per_atom": 0, "magnetic_order": "none"}, "notes_on_the_results": {"notes": ["VASP then ran HSE06 on four of the defect's structures and on the perfect cell, with the atoms held. Those are the states that were stable in r²SCAN or might become so. The valence-band top is the perfect cell's highest level, moved by r²SCAN's step from its k-point to the true top, and the gap of 2.9 eV is HSE06's by our DFT code. These values leave out spin–orbit coupling, which narrows the ground state's gap by 0.16 eV.", "A hybrid can put a charge's structures and spins in another order than r²SCAN does, and tends to favour bonds between anions. So any other one that r²SCAN had relaxed was to be repeated too, if by r²SCAN's differences of energy it would come within 0.2 eV of being stable in HSE06, within 0.5 eV at a charge that HSE06 hadn't yet run, or within 0.8 eV where it has more such bonds than r²SCAN's choice. That added two runs, at a charge of +1 and −1. By those, the charge of +1 comes out stable too. For the charge of −1, a state with one more such bond and no unpaired electron lies 0.24 eV below the first one that HSE06 ran, and takes its place. r²SCAN had put it 0.08 eV above its own choice.", "As the Fermi level rises through the gap, the defect's charge seems to go from +1 to 0, then −1, then −2, then −3. (+1/0) isn't settled: at a charge of 0, its hole might trap itself in so polar a crystal, and no distortion that would trap it was calculated. The charge of +1 may not be stable at all, since the state at a charge of 0 may lie lower. (0/−1) isn't settled: at a charge of 0, its hole might trap itself in so polar a crystal, and no distortion that would trap it was calculated. Whatever that state's energy, the charges +1 and −1 cross 0.06 eV above the valence-band top and 2.84 eV below the conduction-band bottom, so the acceptor level is at least that deep. (−1/−2) lies 0.86 eV above the valence-band top and 2.04 eV below the conduction-band bottom. (−2/−3) lies 0.97 eV above the valence-band top and 1.93 eV below the conduction-band bottom.", "Counting from the valence-band top, the study from r²SCAN's energies, in the same gap, has (0/−1) not settled; (−1/−2) at 0.54 eV; (−2/−3) at 1.00 eV.", "At a charge of −3, its 3 nearest O (at first 1.37 Å away) move about 0.25 Å outwards. At a charge of −2, with one unpaired electron and 63% of the atoms' spin on one O, its 3 nearest O (at first 1.37 Å away) move about 0.15 Å outwards. At a charge of −1, its 3 nearest O (at first 1.37 Å away) move by up to 0.3 Å outwards and 0.2 Å inwards, and two O have formed a bond of 1.50 Å. At a charge of +1, one O atom nearby moves 1.2 Å, into the empty site, and then has 2 O at 1.45 Å.", "These further numbers aren't settled. By HSE06's own states, at +1, 0, −1, −2 and −3, (0/−1) lies 1.38 eV inside the valence band.", "The charge −2 is stable by only 0.05 eV, which is within this method's error, so it may not be stable at all. HSE06 often makes so wide a gap too narrow, by a few tenths of an eV or, in the widest, by over 2 eV, so levels may lie further from one edge or both than is given, and one just inside the true gap may be missed."], "on_the_method": {"known_error": "This sort of defect wasn't checked systematically, but donors' levels deeper than 0.1 eV were 0.3 eV from measured ones on average, and anion vacancies' 0.5 eV."}}, "run_times": {"this_property": ["Our DFT code, r²SCAN single point (16 atoms, 50 k-points): 10 s on 4 vCPUs (Intel Xeon).", "Our DFT code, HSE06 single point with band energies (16 atoms, 50 k-points, bands at 1 k-point): 49 s on 16 vCPUs (Intel Xeon).", "Our DFT code, r²SCAN single point with band energies (16 atoms, 108 k-points, bands at 4 k-points): 16 s on 4 vCPUs (Intel Xeon).", "Our DFT code, r²SCAN DFPT Γ-point phonons, permittivity and Born charges with their ground state (16 atoms, 81 k-points, further k-points of its own for the field's response): 46 s on 16 vCPUs (AMD EPYC).", "pydefect, finite-size charge corrections, 27 runs: 2 to 4 s each on 4 vCPUs, summing to 66 s.", "Its runs, timed or not, include those on the perfect crystal, and the semilocal search for the defect's structures."]}}